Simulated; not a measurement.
{"formula": "CsRbPdS2", "space_group": "Imm2", "property": "Bader charges", "method": {"name": "r²SCAN+rVV10, with Bader's analysis of the density", "program": "our DFT code", "known_error": "In our tests on over 100 crystals, our DFT code's and VASP's mean charges of an element differed by 0.01 e in the median, and by about 0.3 e at most, in perchlorates, where our DFT code's match a calculation with all the electrons."}, "notes": ["A Bader charge is not an oxidation state: in a salt it's usually smaller, and in an alloy it also counts how the atoms share the space.", "Our own script averages the atoms' charges, and gives any maximum of the density on a bond between two like atoms of a non-metal or metalloid to those atoms.", "The remaining notes are on the crystal's structure and ground state.", "The gap in r²SCAN+rVV10 is typically 20 to 30% too narrow, by our tests."], "values": {"mean_charges_e": {"Cs": 0.75, "Rb": 0.8, "Pd": 0.22, "S": -0.89}, "mean_basin_volumes_Å3": {"Cs": 33.2, "Rb": 27.1, "Pd": 20.9, "S": 27.7}}, "structure": {"cell": {"a": 3.671, "b": 7.409, "c": 10.054}, "sites": [["Cs", "2a", 0, 0, 0], ["Rb", "2a", 0, 0, 0.3803], ["Pd", "2b", 0, 0.5, 0.1885], ["S", "4d", 0, 0.2065, 0.6886]], "relaxed_in": "r²SCAN+rVV10", "starting_structure": "a calculated one from the Open Quantum Materials Database"}, "ground_state": {"method": "r²SCAN+rVV10", "program": "our DFT code", "energy_above_hull_meV_per_atom": 10, "magnetic_order": "none"}, "run_times": {"this_property": ["Our DFT code, r²SCAN+rVV10 single point with Bader charges (5 atoms, 288 k-points): 21 s on 4 vCPUs (Intel Xeon)."]}}